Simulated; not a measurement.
{"formula": "Gd2Ti2O5Te2", "space_group": "I4/mmm", "property": "band gap", "method": {"name": "HSE06, without phonons or spin–orbit coupling", "program": "dft", "known_error": "In our tests HSE06 left no gap in two magnets that are measured to have one of about 1 eV or more."}, "notes": ["The calculation keeps the crystal's symmetry, so it could miss a gap that needs orbitals or charges to order, or atoms to pair.", "The remaining notes are on the crystal's structure and ground state.", "Without a U, r²SCAN+rVV10 can turn an insulating oxide or halide with moments into a metal."], "caution": "The crystal's structure or ground state is in some doubt; see the notes after the results.", "structure": {"cell": {"a": 3.854, "c": 26.71}, "sites": [["Gd", "4e", 0, 0, 0.362], ["Ti", "4e", 0, 0, 0.0672], ["O", "2a", 0, 0, 0], ["O", "8g", 0, 0.5, 0.0832], ["Te", "4e", 0, 0, 0.1938]], "relaxed_in": "r²SCAN+rVV10", "starting_structure": "a calculated one, made by putting other elements into a structure from the Materials Project or the Crystallography Open Database and relaxing it with the learned potential PET-OMat"}, "values": {"band_gap_eV": 0.0}, "ground_state": {"method": "r²SCAN+rVV10", "program": "dft", "energy_above_hull_meV_per_atom": 49, "band_gap_eV": 0.0, "band_gap_with_spin_orbit_eV": 0.0, "magnetic_order": "antiferromagnetic", "kind_of_order_is_decided_in_this_method": false}, "notes_on_the_results": {"notes": ["The bands touch, cross or nearly do, so any gap is under 0.05 eV.", "The band edges aren't followed once the gap has closed, so how far the bands overlap or have crossed is unknown.", "The remaining notes are on the crystal's structure and ground state.", "The magnetic order is undecided, since the lowest states are too close to rank with confidence.", "r²SCAN+rVV10 can choose the wrong magnetic order in a metal."]}, "run_times": {"this_property": ["HSE06 single point with band energies, 2 runs (22 atoms, 49 k-points, bands at 10 k-points, spin-polarised): 1.8 to 2.6 min each on 32 vCPUs (Intel Xeon).", "PBEsol+U single point, 2 runs (22 atoms, 10 k-points, spin-polarised): 15 to 24 s each on 4 vCPUs (Intel Xeon).", "PBEsol+U search for the lowest filling of the orbitals (22 atoms, 10 k-points, spin-polarised, light settings): 38 s on 4 vCPUs (Intel Xeon).", "Together these used 2.4 vCPU-hours."]}}